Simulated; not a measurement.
{"material": "amorphous Hf₂Si₂O₅N₂", "defect": "interstitial B", "method": "These results are calculated by density functional theory, in the hybrid HSE06 unless a key names another functional. The film is modelled by 6 periodic cells, with no surface, which were chosen from 12 for a low energy, a wide gap and few dangling bonds. First the learned potential PET-MAD-S 1.6 quenched them from the melt at about 70 K/ps, with springs to keep hot anions from pairing. r²SCAN then aged each by keeping whichever of over 100 local disturbances lowered it, and r²SCAN+rVV10 relaxed it to zero stress. Plain r²SCAN then relaxed its atoms once more. Each site is a random hollow of a cell. The film only relaxes about the defect, and isn't melted or annealed with it, so an impurity that was there during growth may be bonded otherwise. The search can move the defect by a bond or more, and to another place at each charge. Our plane-wave PAW DFT code relaxed each charge at fixed volume and spin, first in r²SCAN (500 eV) from distorted starts and from the neighbouring charges' structures, and then in HSE06 (450 eV) from the best of those, at Γ. Spin–orbit coupling and zero-point motion are left out. Charged cells have Kumagai and Oba's correction, and vertical levels that of Gake et al., both in our own code, with the film's dielectric constants from perturbation theory in r²SCAN, at Γ in one to three of its cells.", "known_error": "In our tests, mostly on vacancies, H and main-group guests in oxides and nitrides, a site's thermodynamic level in HSE06 moved by 0.05 eV in VASP at the same structures (root mean square), by 0.2 in a cell four times as large, and by 0.2 with 60% more starts, which moved a mean of six sites by 0.1. Most hardly moved, and a few by 1 eV or more. Those starts moved HSE06's vertical levels by 0.4 eV, and formation energies in both HSE06 and r²SCAN by 0.2, apart from two sites in Si₃N₄. Where we compared them, HSE06's gaps of such cells lay from about 1.5 eV under measured ones (SiO₂ and AlN) to about 1 over (Nb₂O₅), so whether a level near an edge is in a real film's gap isn't settled.", "check_against_measurements": "We found no measured level of an identified defect in an amorphous nitride. In HSE06, eleven vertical levels in amorphous oxides were 0.9 eV from measured absorption, photoemission and detrapping energies (root mean square), which misses our bar of 0.6, though an absorption also has the attraction that these leave out. The error in a change was 1.2 eV, against 2.1 for predicting none. HSE06's thermodynamic levels in two silicate glasses failed against redox potentials in melts: under 80% of pairs were in order, and changes were worse than predicting none. A melt compensates each charge and these cells don't, and the errors follow the defect's charge, by about 1 eV for each unit.", "definitions": "A level is the Fermi level at which two relaxed charges are equal in energy, whatever barrier lies between them. A vertical level keeps the atoms of its first charge, and has no attraction between electron and hole. Each method's edges are its own highest filled and lowest empty levels of the same cell with nothing added. They can be tail states, and they and the film's own traps can lie on the miscoordinated atoms that a fast quench leaves. U is the level at which a charge gains an electron less that at which it loses one. It is given only at sites where every carrier is on or beside the defect, and the spin on the B changes in both steps with no bond between anions made or broken, so its mean needn't be the difference of the mean levels. A carrier counts as spread if under about half of it lies in a sphere of 15 atoms' volume. So small a cell can't hold a shallow, hydrogen-like state. A state with no unpaired electron is spin-restricted. Each method has its own state of each charge, which is the lowest that it found, except that one with a spread carrier has to be 0.7 eV lower to count, and one with a carrier trapped elsewhere 0.5 eV. Charges that weren't tried can be lower, as the film itself can trap further carriers. A bond is any contact within 0.45 Å of the covalent radii's sum that no third atom bridges at over 80°. Formation energies have the Fermi level at the method's own valence edge, and exchange atoms with α-rhombohedral B. They leave out what the glass itself gained, where undoing the defect shows a gain. If the B held all the change, its formal valence would be the charge. An atom's spin or share is that in its Voronoi cell.", "charges_tried": ["+3", "+2", "+1"], "site": "4 of 6", "place_angstrom": [8.8, 4.91, 2.03], "the_host_cells_atoms_by_number_of_bonds_in_r2scan": {"Hf": {"5": 7, "6": 10, "7": 2, "9": 1}, "N": {"3": 12, "4": 8}, "O": {"2": 21, "3": 29}, "Si": {"4": 19, "5": 1}}, "structure_before_relaxing_made_from_the_r2scan_host": {"lattice_angstrom": [[10.876, -0.064, -0.208], [-0.064, 11.077, -0.252], [-0.207, -0.256, 11.695]], "positions_angstrom": {"Hf1": [4.78, 10.76, 4.33], "Hf2": [4.6, 4.97, 7.13], "Hf3": [8.33, 6.34, 6.22], "Hf4": [5.16, 3.08, 9.85], "Hf5": [0.09, 10.51, 6.63], "Hf6": [8.18, 7.62, 2.85], "Hf7": [7.34, 10.61, 2.22], "Hf8": [6.65, -0.38, 10.93], "Hf9": [1.3, 1.28, 0.93], "Hf10": [2.22, 3.99, 10.44], "Hf11": [4.92, 8.63, 1.07], "Hf12": [3.78, 6.69, 9.64], "Hf13": [10.32, 2.46, 8.62], "Hf14": [0.69, 7.73, 10.58], "Hf15": [10.52, 0.1, 3.29], "Hf16": [7.01, 2.77, 0.82], "Hf17": [1.5, 6.82, 6.31], "Hf18": [8.03, 11.08, 7.68], "Hf19": [4.77, 5.28, 1.6], "Hf20": [4.99, 7.99, 6.64], "N21": [1.23, 8.74, 6.93], "N22": [5.94, 4.15, 11.49], "N23": [5.22, 6.91, -0.14], "N24": [10.38, 5.94, 6.03], "N25": [1.42, 2.44, 9.31], "N26": [2.34, 0.2, 10.92], "N27": [2.92, 3.88, 3.04], "N28": [2.6, 6.42, 4.58], "N29": [2.5, 8.68, 9.62], "N30": [9.64, 3.83, 10.02], "N31": [3.97, 4.68, 9.17], "N32": [8.99, 10.16, 6.06], "N33": [3.35, 6.75, 7.4], "N34": [7.63, 6.15, 10.36], "N35": [4.21, 8.77, 4.86], "N36": [0.73, 7.76, 0.91], "N37": [2.93, 9.2, 0.6], "N38": [7.1, 5.98, 1.68], "N39": [9.95, 5.52, 0.33], "N40": [0.99, 3.45, 0.55], "O41": [4.41, 1.54, 3.95], "O42": [8.0, 5.79, 4.16], "O43": [3.06, 1.56, 1.74], "O44": [8.05, 7.36, 7.91], "O45": [10.43, 0.84, 11.08], "O46": [8.97, 2.98, 0.71], "O47": [1.92, 6.05, 10.22], "O48": [5.91, 6.26, 6.28], "O49": [10.16, 6.56, 9.58], "O50": [6.83, 10.48, 4.31], "O51": [2.95, 5.06, 0.72], "O52": [0.26, 1.72, 2.59], "O53": [1.83, -0.13, 8.32], "O54": [3.73, 4.13, 5.65], "O55": [3.91, 1.2, 8.81], "O56": [4.19, 7.27, 2.45], "O57": [6.6, 0.81, 1.16], "O58": [8.64, 1.17, 3.49], "O59": [5.48, 5.11, 3.51], "O60": [5.2, 10.19, 2.43], "O61": [0.64, 0.15, 5.17], "O62": [4.99, 0.52, 6.43], "O63": [2.11, 8.69, 3.16], "O64": [3.95, 9.69, 7.68], "O65": [9.67, 3.47, 4.57], "O66": [7.55, 3.47, 2.97], "O67": [4.72, 9.78, 11.01], "O68": [9.97, 7.06, 2.67], "O69": [0.77, 10.41, 1.72], "O70": [10.16, 0.51, 8.09], "O71": [6.14, -0.03, 8.81], "O72": [5.58, 7.3, 8.75], "O73": [7.81, 8.03, 4.84], "O74": [7.32, 2.53, 5.41], "O75": [7.0, 8.71, 1.55], "O76": [5.14, 3.16, 1.84], "O77": [10.6, 3.35, 6.96], "O78": [6.58, 9.43, 6.66], "O79": [10.43, 9.32, 10.37], "O80": [1.26, 4.31, 5.27], "O81": [3.6, 2.69, 10.92], "O82": [8.03, 4.54, 6.93], "O83": [9.02, 9.62, 2.91], "O84": [6.49, 1.7, 10.66], "O85": [7.12, 8.82, 10.09], "O86": [5.87, 3.34, 7.69], "O87": [8.47, -0.17, 9.84], "O88": [0.91, 5.44, 2.44], "O89": [8.6, 10.68, 0.28], "O90": [8.11, 2.01, 7.83], "Si91": [10.18, 3.81, 0.02], "Si92": [-0.07, 6.49, 1.67], "Si93": [9.51, 10.56, 10.77], "Si94": [2.67, 4.69, 4.55], "Si95": [1.86, 4.35, 1.74], "Si96": [8.36, 2.63, 4.15], "Si97": [4.78, 0.11, 7.95], "Si98": [7.03, 5.05, 3.13], "Si99": [7.62, 9.53, 5.4], "Si100": [3.04, 9.82, 10.88], "Si101": [2.33, 9.36, 8.07], "Si102": [9.25, 5.5, 10.38], "Si103": [1.62, 9.0, 1.64], "Si104": [3.32, 7.76, 3.81], "Si105": [7.16, 7.45, 9.27], "Si106": [10.62, 4.28, 5.64], "Si107": [7.31, 3.11, 6.94], "Si108": [6.72, 6.01, -0.08], "Si109": [2.34, 1.04, 9.47], "Si110": [3.94, 2.45, 2.72], "B111": [8.8, 4.91, 2.03]}}, "gap_in_hse06_ev": 4.31, "gap_in_r2scan_ev": 3.32, "levels": [{"charges": "+3/+2", "above_valence_edge_in_hse06_ev": 3.43, "below_conduction_edge_in_hse06_ev": 0.88, "above_valence_edge_in_r2scan_ev": 2.66}, {"charges": "+2/+1", "above_valence_edge_in_hse06_ev": 1.44, "below_conduction_edge_in_hse06_ev": 2.87, "above_valence_edge_in_r2scan_ev": 0.77}, {"charges": "+3/+1", "above_valence_edge_in_hse06_ev": 2.44, "below_conduction_edge_in_hse06_ev": 1.87, "above_valence_edge_in_r2scan_ev": 1.72}], "vertical_levels": [{"from_charge": "+2", "to_charge": "+3", "above_valence_edge_in_hse06_ev": 1.72, "below_conduction_edge_in_hse06_ev": 2.59}, {"from_charge": "+1", "to_charge": "+2", "above_valence_edge_in_hse06_ev": -0.3, "below_conduction_edge_in_hse06_ev": 4.61, "notes_on_hse06": ["Here it lies within the valence band."]}], "u_by_charge_in_hse06_ev": {"+2": -2.0}, "states_in_hse06": [{"charge": "+3", "unpaired_electrons": 0, "lowest_of_the_charges_tried_at_fermi_levels": "below 2.44 eV", "formation_energy_in_r2scan_ev": -4.01, "correction_included_in_hse06_ev": 1.43, "bonds_of_the_added_B": "N at 1.41, O at 1.43, N at 1.46 Å", "unpaired_electrons_tried_in_either_method": [0], "starts": {"HSE06": 1, "r²SCAN": 9}, "largest_force_ev_per_angstrom": 0.037, "relaxed_positions_of_atoms_that_moved_over_0.15_angstrom": {"Hf6": [8.31, 7.65, 2.93], "Hf9": [1.39, 1.13, 0.95], "Hf12": [3.72, 6.71, 9.49], "Hf13": [10.31, 2.51, 8.46], "Hf16": [6.79, 2.7, 0.89], "Hf19": [4.6, 5.25, 1.42], "N23": [5.31, 6.84, 0.03], "N38": [7.69, 5.63, 1.53], "N39": [9.88, 5.66, 0.39], "O43": [2.99, 1.47, 1.88], "O45": [10.1, 1.21, 11.2], "O46": [8.9, 3.51, 0.79], "O51": [2.78, 5.1, 0.66], "O52": [0.1, 1.68, 2.42], "O59": [5.55, 5.3, 3.19], "O66": [7.44, 3.38, 3.01], "O68": [10.11, 7.11, 2.76], "O75": [6.99, 8.59, 1.7], "O77": [10.61, 3.31, 6.79], "O79": [10.61, 9.64, 10.58], "Si91": [10.29, 3.15, -0.21], "Si93": [9.44, 10.69, 10.83], "B111": [8.85, 4.92, 1.0]}}, {"charge": "+2", "unpaired_electrons": 1, "carriers": "on or beside the defect", "formation_energy_in_r2scan_ev": -1.35, "correction_included_in_hse06_ev": 0.65, "bonds_of_the_added_B": "N at 1.47, N at 1.55, O at 1.56 Å", "atoms_with_most_spin": [{"atom": "B111", "spin": 0.63}], "other_minima": [{"uncorrected_energy_over_this_in_hse06_ev": -0.26, "unpaired_electrons": 1, "carriers": "some trapped elsewhere in the film"}], "unpaired_electrons_tried_in_either_method": [1], "starts": {"HSE06": 2, "r²SCAN": 13}, "largest_force_ev_per_angstrom": 0.011, "relaxed_positions_of_atoms_that_moved_over_0.15_angstrom": {"Hf6": [8.33, 7.62, 2.9], "Hf9": [1.38, 1.15, 0.96], "Hf13": [10.31, 2.52, 8.47], "Hf16": [6.84, 2.72, 0.85], "Hf19": [4.64, 5.24, 1.45], "N38": [7.59, 5.68, 1.49], "N39": [9.87, 5.68, 0.41], "O43": [3.0, 1.48, 1.88], "O45": [10.13, 1.2, 11.21], "O46": [8.88, 3.45, 0.77], "O52": [0.12, 1.67, 2.45], "O59": [5.56, 5.27, 3.23], "O66": [7.43, 3.38, 3.01], "O68": [10.16, 7.19, 2.76], "O75": [7.0, 8.6, 1.68], "O79": [10.6, 9.62, 10.55], "O80": [1.22, 4.28, 5.12], "Si91": [10.25, 3.17, -0.18], "B111": [8.92, 4.93, 1.25]}}, {"charge": "+1", "unpaired_electrons": 0, "carriers": "on or beside the defect", "lowest_of_the_charges_tried_at_fermi_levels": "above 2.44 eV", "formation_energy_in_r2scan_ev": -0.58, "correction_included_in_hse06_ev": 0.25, "bonds_of_the_added_B": "N at 1.38, N at 1.50, Si at 2.01 Å", "other_minima": [{"uncorrected_energy_over_this_in_hse06_ev": 0.19, "unpaired_electrons": 0}], "unpaired_electrons_tried_in_either_method": [0, 2], "starts": {"HSE06": 2, "r²SCAN": 28}, "largest_force_ev_per_angstrom": 0.032, "relaxed_positions_of_atoms_that_moved_over_0.15_angstrom": {"Hf3": [8.16, 6.34, 6.29], "Hf4": [5.01, 2.97, 9.73], "Hf6": [8.53, 7.78, 3.0], "Hf9": [1.5, 1.13, 0.96], "Hf12": [3.69, 6.69, 9.48], "Hf13": [10.28, 2.54, 8.49], "Hf14": [0.75, 7.68, 10.91], "Hf15": [10.6, 0.23, 3.36], "Hf17": [0.98, 7.04, 5.59], "Hf19": [4.65, 5.28, 1.44], "N22": [5.67, 4.05, 11.35], "N24": [10.18, 5.96, 5.99], "N28": [2.68, 6.48, 4.4], "N30": [9.73, 3.7, 10.18], "N31": [3.84, 4.62, 9.09], "N32": [9.03, 10.35, 6.03], "N33": [3.49, 6.81, 7.4], "N34": [7.51, 5.95, 10.18], "N35": [4.54, 8.67, 4.87], "N36": [1.02, 7.75, 1.29], "N38": [7.36, 5.52, 1.32], "N39": [9.5, 6.55, 1.74], "N40": [1.01, 3.29, 0.55], "O42": [7.98, 5.92, 4.03], "O45": [10.29, 1.0, 11.21], "O49": [10.14, 6.46, 10.25], "O51": [2.81, 5.02, 0.74], "O59": [5.53, 5.29, 3.26], "O61": [0.72, 0.32, 5.22], "O63": [2.54, 9.0, 3.28], "O68": [10.87, 7.47, 3.64], "O69": [0.95, 10.46, 1.88], "O73": [8.0, 8.08, 5.0], "O75": [7.09, 8.58, 1.83], "O77": [10.72, 3.39, 6.85], "O78": [6.71, 9.51, 6.74], "O79": [10.58, 9.43, 10.66], "O80": [1.15, 4.71, 5.16], "O81": [3.45, 2.61, 10.83], "O83": [9.19, 9.7, 2.91], "O85": [7.18, 8.75, 10.27], "O88": [0.79, 5.28, 2.49], "Si91": [10.23, 2.94, -0.13], "Si92": [0.22, 6.79, 2.38], "Si95": [1.76, 4.24, 1.76], "Si102": [9.09, 5.29, 10.65], "Si103": [1.87, 9.11, 1.8], "Si104": [3.58, 7.78, 3.81], "Si108": [6.57, 5.83, -0.32], "B111": [8.78, 5.74, 0.9]}}]}